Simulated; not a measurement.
{"formula": "AuZn8", "space_group": "I4/mmm", "property": "optical response and colour of a metal", "method": {"name": "r²SCAN", "program": "dft", "known_error": "In our tests on 21 metals, its reflectance near 633 nm missed the measured one by 4 percentage points in the median, but by 19 to 28 in copper, TiN and AuAl₂, and in an earlier test by 38 in VN."}, "notes": ["The spectrum is that of independent particles, without local fields or spin–orbit coupling. The free electrons' damping isn't calculated, but taken as 0.1 eV. The transitions between bands are smeared by 0.1 eV, and their lifetimes, which would smooth peaks and dips, are left out.", "A reflectance is a flat surface's at normal incidence, and the colour is that of its mirror reflection in daylight. They and ε are means over polarisations. The film is free-standing and has that mean ε, and the sunlight is AM1.5G. The sphere is far smaller than the wavelength, and a value for a range is a mean over photon energy.", "The lowest plasmon is taken as the first energy at which ε₁ rises through zero with an ε₂ under 2, or under 5 if that zero is sharp. The strongest peak of energy loss can lie far higher. Over 8 eV ε₁ often grazes zero, so the plasmon can be many eV wide, and another zero could have counted. Its energy hasn't been tested against measurement."], "structure": {"cell": {"a": 8.213, "c": 3.872}, "sites": [["Au", "2a", 0, 0, 0], ["Zn", "8h", 0.3298, 0.3298, 0], ["Zn", "8i", 0.3366, 0, 0]], "relaxed_in": "r²SCAN", "starting_structure": "a calculated one from the Alexandria database"}, "values": {"unscreened_plasma_energy_of_free_electrons_eV": 8.91, "least_unscreened_plasma_energy_over_polarisations_eV": 8.51, "polarisation_of_plasmon_and_onset": "along c", "lowest_plasmon_eV": 11.57, "interband_onset_eV": null, "reflectance_percent": {"450 nm": 81, "550 nm": 89, "633 nm": 90, "650 nm": 90}, "permittivity_at_633_nm": {"ε1": -35, "ε2": 12}, "interband_ε2": {"0.5 eV": 187, "0.75 eV": 102, "1 eV": 63, "1.25 eV": 35, "1.5 eV": 21, "2 eV": 10, "3 eV": 8.2, "5 eV": 2.5}, "plasmonic_quality_−ε1/ε2_at_633_nm": 3.0, "colour_CIELAB": {"L*": 95, "a*": -2, "b*": 6, "C*": 6}, "sunlight_absorbed_by_an_opaque_piece_percent": 11, "daylight_through_a_10_nm_film_percent": 20, "width_of_hyperbolic_range_eV": 0.0, "absorption_of_a_small_sphere_in_water_um2_per_um3": {"400 to 700 nm": 8.6, "700 to 1350 nm": 0.82}, "mean_interband_ε2_from_800_to_2500_nm": 73}, "ground_state": {"method": "r²SCAN", "program": "dft", "energy_above_hull_meV_per_atom": 47, "magnetic_order": "none"}, "notes_on_the_results": {"notes": ["The free electrons' plasma energy is 8.91 eV (8.5 across c and 9.7 along c). The plasmon is given for light polarised along c, where the crystal conducts best. With the transitions between bands, the lowest plasmon lies at 11.57 eV, where that polarisation's ε₁ rises through zero and ε₂, with the free electrons' part, is 1.2.", "Up to 8 eV, the mean ε₂ of the transitions between bands has a local peak of 9.0 at 3.3 eV. For light polarised along c, the ε₂ of the transitions between bands is already over 1 at 0.3 eV, the lowest energy that is looked at, so no onset is given. A clear window, in which it stays under 1 just above the plasmon, is looked for only where the plasmon lies under 5 eV.", "The absorption of a small sphere of it in water has no strong, clear peak between 0.5 and 5 eV, but rises to 134 μm² per μm³ by 5 eV. The sphere's plasmon needs ε₁ near −3.5 and a small ε₂."]}, "run_times": {"this_property": ["r²SCAN single point with independent-particle optics (9 atoms, 648 k-points, 101 bands, k·p interpolation between the k-points): 99 s on 4 vCPUs (AMD EPYC)."]}}